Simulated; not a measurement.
{"formula": "TiMnSn", "space_group": "P6_3/mmc", "property": "Bader charges", "method": {"name": "r²SCAN, with Bader's analysis of the density", "program": "our DFT code", "known_error": "In our tests on over 100 crystals, our DFT code's and VASP's mean charges of an element differed by 0.01 e in the median, and by about 0.3 e at most, in perchlorates, where our DFT code's match a calculation with all the electrons."}, "notes": ["A Bader charge is not an oxidation state: in a salt it's usually smaller, and in an alloy it also counts how the atoms share the space.", "Our own script averages the atoms' charges, and gives any maximum of the density on a bond between two like atoms of a non-metal or metalloid to those atoms.", "Electrons between the atoms, as in an electride, count as an atom's unless the density has a maximum there.", "The values leave out spin–orbit coupling.", "The remaining notes are on the crystal's structure and ground state.", "r²SCAN can give a metal moments that are too large, or that the real one lacks, and can choose the wrong order.", "r²SCAN's large moments on Mn made several metals' volumes over 5% too large in our tests."], "values": {"mean_charges_e": {"Ti": 1.01, "Mn": -0.01, "Sn": -1.01}, "mean_basin_volumes_Å3": {"Ti": 12.7, "Mn": 15.4, "Sn": 24.8}}, "structure": {"cell": {"a": 4.603, "c": 5.764}, "sites": [["Ti", "2a", 0, 0, 0], ["Mn", "2c", "1/3", "2/3", 0.25], ["Sn", "2d", "1/3", "2/3", 0.75]], "relaxed_in": "r²SCAN", "starting_structure": "a calculated one from the Alexandria database"}, "ground_state": {"method": "r²SCAN", "program": "our DFT code", "energy_above_hull_meV_per_atom": 0, "magnetic_order": "ferrimagnetic"}, "notes_on_the_results": {"notes": ["The remaining notes are on the crystal's structure and ground state.", "The crystal's relaxation began in space group Pnma with 12 atoms in the primitive cell, and ended within 0.03 Å of the higher symmetry of space group P6_3/mmc."]}, "run_times": {"this_property": ["Our DFT code, r²SCAN single point with Bader charges (12 atoms, 420 k-points, spin-polarised): 60 s on 16 vCPUs (Intel Xeon)."]}}